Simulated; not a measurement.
{"formula": "Y2Co7", "space_group": "R-3m", "property": "surface energy and work function", "of": {"face": "(0 0 0 1)", "terminations": ["Co, with Y at 0.61 Å beneath it as cut", "Y, with 3 Co at 1.47 Å beneath it as cut"]}, "method": {"name": "r²SCAN on a slab", "program": "dft", "known_error": "In our r²SCAN tests on four faces of Fe and Ni, work functions were 0.25 to 1.0 eV too low, and Fe's mean surface energy matched measurement; other magnets' are untested."}, "notes": ["Those differ slightly, which adds to the error of any difference between the runs, and can by itself fail a check.", "The slab was started in the crystal's magnetic order, and no other was tried at the face.", "The surface stress is rough: in our test on one face of a metal, it went from 0.8 to 1.9 N/m with the mesh and the thickness.", "The moments are sizes, for each element's outermost atoms, however deep those lie. Each is within a sphere whose radius is about 0.4 of its atom's shortest bond, so a change in that bond at the face changes the value by that alone.", "The cut breaks 41.3 Y–Co (2.96 to 3.08 Å), 13.8 Co–Co (2.51 Å) and 13.8 Y–Y (3.14 Å) bonds per nm², for the two new faces together.", "The slab's two sides differ, so its energy and stress are their means, and any pair of numbers is in the order of the terminations.", "The slab is bare and stoichiometric. A learned potential (PET-OMat) chose its cut and starting positions, from which r²SCAN relaxed it, with its middle held. A reconstruction may have been missed, and no other thickness was tried.", "The remaining notes are on the crystal's structure and ground state.", "r²SCAN puts the magnetic metals Cr, Fe and Co too low in energy beside many of their compounds, so one that has been made can seem unstable, most of all where that element is among its competing phases.", "r²SCAN can give a metal moments that are too large, or that the real one lacks, and can choose the wrong order."], "structure": {"cell": {"a": 5.018, "c": 35.619}, "sites": [["Y", "6c", 0, 0, 0.3504], ["Y", "6c", 0, 0, 0.4481], ["Co", "3a", 0, 0, 0], ["Co", "6c", 0, 0, 0.1145], ["Co", "6c", 0, 0, 0.2234], ["Co", "9d", 0.5, 0, 0.5], ["Co", "18h", 0.1615, 0.8385, 0.9416]], "relaxed_in": "r²SCAN", "starting_structure": "a calculated one from the Materials Project", "slab": {"atoms": 18, "thickness_A": 11.9, "surface_cell": {"a": 5.02, "b": 5.02, "gamma": 120.0}}}, "values": {"mean_surface_energy_J_per_m2": 1.66, "work_function_eV": [3.24, 2.42], "mean_tensile_surface_stress_averaged_over_directions_N_per_m": 2.9, "outer_atoms_move_out_from_slab_middle_A": [{"Co": -0.35}, {"Y": -0.03}], "moment_within_spheres_of_topmost_atoms_μB": [{"Co": 1.89, "Y": 0.26}, {"Co": 1.78, "Y": 0.34}], "their_moment_within_spheres_in_the_crystal_μB": [{"Co": 1.62, "Y": 0.31}, {"Co": 1.7, "Y": 0.31}]}, "ground_state": {"method": "r²SCAN", "program": "dft", "energy_above_hull_meV_per_atom": 35, "magnetic_order": "ferromagnetic"}, "notes_on_the_results": {"notes": ["Another cut of this face gives 1.57 J/m²."]}, "run_times": {"this_property": ["The learned potential PET-OMat, first guess at the structure, which DFT may not use (18 atoms): 10 s on 4 vCPUs (Intel Xeon).", "The learned potential PET-OMat, screening and relaxations of candidate slabs, 3 runs (at most 96 atoms): from 50 s (1 face) to 5.0 min (13 faces) on 16 vCPUs (AMD EPYC), summing to 7.1 min.", "r²SCAN relaxation in a fixed cell (18 atoms, 64 k-points, spin-polarised, cell with vacuum, 5 steps): 2.2 min on 16 vCPUs (AMD EPYC).", "r²SCAN single point (18 atoms, 121 k-points, spin-polarised, cell with vacuum): 80 s on 16 vCPUs (AMD EPYC).", "r²SCAN single point, 5 runs (spin-polarised): from 97 s (18 atoms, 726 k-points) to 14 min (18 atoms, 880 k-points) on 16 vCPUs, summing to 30 min.", "r²SCAN single point (54 atoms, 55 k-points, spin-polarised, cell with vacuum): 5.5 min on 32 vCPUs (AMD EPYC).", "r²SCAN single point (54 atoms, 55 k-points, spin-polarised, cell with vacuum): 14 s on one H100 GPU.", "r²SCAN relaxation in a fixed cell, 2 runs (spin-polarised, cell with vacuum): 12 min (36 atoms, 40 k-points, 16 steps) and 18 min (54 atoms, 24 k-points, 6 steps) on 16 vCPUs.", "r²SCAN relaxation in a fixed cell (54 atoms, 24 k-points, spin-polarised, cell with vacuum, 7 steps): 16 s on one H100 GPU.", "r²SCAN relaxation in a fixed cell (54 atoms, 24 k-points, spin-polarised, cell with vacuum, 11 steps): 33 min on 16 vCPUs (AMD EPYC).", "r²SCAN single point (54 atoms, 55 k-points, spin-polarised, cell with vacuum): 15 min on 16 vCPUs (AMD EPYC).", "Together these used 35 vCPU-hours and 30 s of an H100.", "These runs were for 5 cuts of its faces together."]}}